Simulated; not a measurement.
{"formula": "Sb2Se3", "space_group": "Pnma", "property": "a dopant's or impurity's charge states, levels and formation energy", "of": {"defect": "Ni on Sb's site", "site": ["Sb", "4c", 0.0304, 0.25, 0.171]}, "series": ["Guests on Sb's site in Sb2Se3 (Pnma)", "Ni on Sb's site in different crystals"], "results": {"r²SCAN+rVV10": {"method": {"name": "r²SCAN+rVV10 supercell at one k-point, searched from several starting structures in PBEsol, corrected for its size, and set against HSE06's band edges, with the energies of the states that are stable or nearly so from a larger supercell of 120 atoms at four k-points", "program": "VASP 6.6.1 for the supercells and the alignment of the band edges, and our DFT code for the host's permittivities, gap in HSE06 and competing phases, with our own scripts for the search, the relaxations and the size correction", "known_error": "As it's run here, against 45 measured levels of 3d metals on a site (19 in Si or Ge), this method was 0.21 eV off on average, or 17% of the gap (101% at worst), and mostly too high, where guessing mid-gap is 24% off. Any that it didn't find in the gap (8) count as at its edge. That missed our pass mark, since it often mistook the change from one guest to another. As it's run here, 30 levels of 3d metals were 0.19 eV from measured ones on average, or 22% of their mean depth, and mostly too high. Any that it didn't find in the gap (1) count as at its edge. The tests of the method as it's run here weren't blind: the calculation, and our rules for which values count, were refined after results on those cases had been seen, though nothing was fitted to them. With earlier builds and no larger supercell, a blind test passed our mark on 28 levels of Ti to Cu, nearly all in tetrahedral semiconductors, whose depths were 0.18 eV from measured ones on average (21% of the mean depth), though both in gaps of over 3.5 eV were 0.8 eV too high. Formation energies were checked only for 8 interstitial 3d metals in Si, and were 0.43 eV (16%) from measured ones on average, and mostly too low.", "formation_energies": "They are VASP's, all raised by 0.02 eV, which is our DFT code's difference from it on single points at a charge of −1, each with its own elements. That is because VASP's PAW files here are lighter."}, "values": {"host_band_gap_in_HSE06_eV": 1.41, "stable_charges": [1, -1, -2, -3], "further_charges_may_be_stable": true, "transition_levels": [{"charges": "+1/-1", "above_valence_band_eV": 0.3, "below_conduction_band_eV": 1.11}, {"charges": "-1/-2", "above_valence_band_eV": 0.92, "below_conduction_band_eV": 0.49}, {"charges": "-2/-3", "above_valence_band_eV": 1.32, "below_conduction_band_eV": 0.09}], "formation_energy_with_fermi_level_at_valence_band_top_eV": {"+1": 1.02, "0": 1.36, "-1": 1.63, "-2": 2.55, "-3": 3.87}, "formation_energy_with_fermi_level_in_mid_gap_eV": 0.92, "growth_for_these_energies": {"favours_the_defect": "most", "chemical_potentials_from_elements_at_0_K_eV": {"Ni": -0.5, "Sb": -0.29}, "in_equilibrium_with": ["solid NiSe₂ from the Materials Project", "solid Ni₃Se₄ from the Materials Project"]}, "unpaired_electrons": {"+1": 0, "-1": null, "-2": 1, "-3": 0}, "capture_of_a_carrier": {"check_of_the_relaxation_energy": {"method": "r²SCAN+rVV10 in VASP, on its own structures, corrected for each cell's size", "in_the_first_supercell_at_one_k_point_eV": 0.28, "in_120_atoms_with_four_k_points_eV": 0.27}, "charge_before": -2, "captures": "hole", "zero_phonon_line_eV": 0.92, "relaxation_energy_eV": 0.28, "mean_phonon_energy_meV": 18, "huang_rhys_factor": 15.4, "classical_barrier_to_nonradiative_capture_eV": 0.38, "emission_peak_if_radiative_eV": 0.65, "emission_width_at_300_K_eV": 0.29}}, "bader_charges": {"method": "Bader's partition of r²SCAN+rVV10's density in our DFT code, on VASP's structures and spins, in units of e. They are usually much smaller than formal charges.", "by_the_cell's_charge": {"+1": {"guest": 0.44, "atom_that_it_replaces": 1.01, "nearest_neighbours": [{"element": "Se", "count": 4, "mean_charge": -0.49, "in_the_perfect_crystal": -0.67}]}, "−1": {"guest": 0.43, "atom_that_it_replaces": 1.01, "nearest_neighbours": [{"element": "Se", "count": 4, "mean_charge": -0.61, "in_the_perfect_crystal": -0.67}]}, "−2": {"guest": 0.45, "atom_that_it_replaces": 1.01, "nearest_neighbours": [{"element": "Se", "count": 4, "mean_charge": -0.69, "in_the_perfect_crystal": -0.67}]}, "−3": {"guest": 0.2, "atom_that_it_replaces": 1.01, "nearest_neighbours": [{"element": "Sb", "count": 1, "mean_charge": 0.87, "in_the_perfect_crystal": 1.0}, {"element": "Se", "count": 3, "mean_charge": -0.68, "in_the_perfect_crystal": -0.67}]}}}, "second_code": {"method": "Our DFT code repeated the stable states in r²SCAN+rVV10 as single points on VASP's structures and spins, with its own PAW files and its own energies of the elements. It then searched each for a lower electronic state, with the spin free and the atoms held. The structures, the band edges, any change in a larger supercell and any hydrogen-like estimate are taken from the first calculation, so those aren't checked.", "levels_above_valence_band": {"(+1/−1)": {"VASP_eV": 0.3, "dft_eV": 0.32, "difference_as_percent_of_the_gap": 1.1}, "(−1/−2)": {"VASP_eV": 0.92, "dft_eV": 0.93, "difference_as_percent_of_the_gap": 0.4}, "(−2/−3)": {"VASP_eV": 1.32, "dft_eV": 1.36, "difference_as_percent_of_the_gap": 2.8}}, "formation_energy_from_the_elements_in_mid_gap": {"VASP_eV": 0.69, "dft_eV": 0.72, "difference_as_percent": 3.2}, "search_by_charge": {"+1": "It found no state more than 0.05 eV lower.", "−1": "It found no state more than 0.05 eV lower.", "−2": "It found no state more than 0.05 eV lower.", "−3": "It found no state more than 0.05 eV lower."}}, "g0w0": {"method": "Our DFT code ran G₀W₀ from r²SCAN, without spin–orbit coupling, on the host's own cell, with a k-mesh of 4×2×2, and on the defect's closed shells, with the supercell's 60 sites and one k-point. A closed shell's quasiparticle gives the level with the atoms held, and our own code corrects that for the cell's size, taking its charge as a point. VASP's energy of the relaxation that follows is added where an electron leaves, and subtracted where one arrives. A level that takes several electrons at once is the mean of its steps. These levels weren't converged in the cell's size or checked against measurements, and a d or f level can depend strongly on the functional from which G₀W₀ starts.", "host's_gap_eV": 1.41, "levels": {"(+1/−1)": {"r²SCAN+rVV10's_level_as_percent_of_HSE06's_gap": 22, "G₀W₀'s_level_above_its_valence_band_eV": 0.36, "as_percent_of_its_gap": 26, "steps": [{"from_charge": 1, "to_charge": 0, "G₀W₀'s_level_with_the_atoms_held_eV": 1.19, "r²SCAN+rVV10's_relaxation_energy_eV": 0.6, "change_in_a_larger_supercell_eV": -0.09}, {"from_charge": -1, "to_charge": 0, "G₀W₀'s_level_with_the_atoms_held_eV": 0.17, "r²SCAN+rVV10's_relaxation_energy_eV": 0.13, "change_in_a_larger_supercell_eV": -0.07}]}, "(−1/−2)": {"r²SCAN+rVV10's_level_as_percent_of_HSE06's_gap": 65, "G₀W₀'s_level_above_its_valence_band_eV": 1.1, "as_percent_of_its_gap": 78, "steps": [{"from_charge": -1, "to_charge": -2, "G₀W₀'s_level_with_the_atoms_held_eV": 1.38, "r²SCAN+rVV10's_relaxation_energy_eV": 0.29, "change_in_a_larger_supercell_eV": 0.01}]}, "(−2/−3)": {"r²SCAN+rVV10's_level_as_percent_of_HSE06's_gap": 94, "G₀W₀'s_level_above_its_valence_band_eV": 1.33, "as_percent_of_its_gap": 94, "steps": [{"from_charge": -3, "to_charge": -2, "G₀W₀'s_level_with_the_atoms_held_eV": 0.8, "r²SCAN+rVV10's_relaxation_energy_eV": 0.31, "change_in_a_larger_supercell_eV": 0.22}]}}}}, "HSE06": {"method": {"name": "HSE06 supercell at one k-point, with the atoms relaxed from where r²SCAN+rVV10 left them after a search in PBEsol, and also from where the other hybrid did, and corrected for its size, with r²SCAN+rVV10's changes of energy in a larger supercell of 120 atoms at four k-points", "program": "Our DFT code, after the semilocal runs in VASP 6.6.1, with our own scripts for the search, the relaxations and the size correction", "known_error": "As it's run here, against 45 measured levels of 3d metals on a site (19 in Si or Ge), this method was 0.18 eV off on average, or 16% of the gap (101% at worst), where guessing mid-gap is 24% off. Any that it didn't find in the gap (7) count as at its edge. That missed our pass mark, since it often mistook the change from one guest to another. As it's run here, 30 levels of 3d metals were 0.18 eV from measured ones on average, or 21% of their mean depth. Any that it didn't find in the gap (5) count as at its edge. The tests of the method as it's run here weren't blind: the calculation, and our rules for which values count, were refined after results on those cases had been seen, though nothing was fitted to them."}, "values": {"host_band_gap_eV": 1.44, "stable_charges": null, "transition_levels": [{"charges": "+1/-1", "above_valence_band_eV": null, "below_conduction_band_eV": null}, {"charges": "-1/-2", "above_valence_band_eV": 1.05, "below_conduction_band_eV": 0.39}]}}, "DD-RSH-CAM": {"method": {"name": "DD-RSH-CAM supercell at one k-point, with the atoms relaxed from where r²SCAN+rVV10 left them after a search in PBEsol, and also from where the other hybrid did, and corrected for its size, with r²SCAN+rVV10's changes of energy in a larger supercell of 120 atoms at four k-points", "program": "Our DFT code, after the semilocal runs in VASP 6.6.1, with our own scripts for the search, the relaxations and the size correction", "known_error": "As it's run here, against 42 measured levels of 3d metals on a site (19 in Si or Ge), this method was 0.23 eV off on average, or 19% of the gap (89% at worst), where guessing mid-gap is 24% off. Any that it didn't find in the gap (7) count as at its edge. That missed our pass mark, since it often mistook the change from one guest to another. It gave no value for 3 more. As it's run here, 27 levels of 3d metals were 0.44 eV from measured ones on average, or 51% of their mean depth. We count that as a miss. Any that it didn't find in the gap (7) count as at its edge. It gave no value for 3 more, which may be the harder ones. The tests of the method as it's run here weren't blind: the calculation, and our rules for which values count, were refined after results on those cases had been seen, though nothing was fitted to them."}, "values": {"host_band_gap_eV": 1.37, "stable_charges": null, "transition_levels": [{"charges": "+1/-1", "above_valence_band_eV": null, "below_conduction_band_eV": null}]}}}, "formation_energy_from_the_elements_in_mid_gap": {"about": "The guest comes from its element at 0 K, and any atom that it replaces returns to its own, so no compound limits their chemical potentials. The Fermi level is in the middle of HSE06's gap, and each method has its own lowest charge there. The elements have r²SCAN's structures and magnetic orders in each method, but for weak moments and moves worth under 0.05 eV, and any change that r²SCAN found in a larger supercell is added in each. Unless it's noted otherwise, the r²SCAN and rev-vdW-DF2 values are VASP's, shifted by our DFT code's difference from it on single points in r²SCAN. The HSE06 value comes from the same code and supercells as its levels, with no dispersion forces. The rev-vdW-DF2 value comes from single points in VASP on r²SCAN's structures and spins, at each charge within 0.5 eV of the lowest in r²SCAN. HSE06's and rev-vdW-DF2's formation energies haven't been checked against measurements.", "r²SCAN+rVV10": {"program": "VASP, shifted towards our DFT code", "charge": -1, "energy_eV": 0.72}, "HSE06": {"no_value": "It isn't settled in this method."}, "rev-vdW-DF2": {"program": "VASP, shifted towards our DFT code", "charge": -1, "energy_eV": 0.78}, "agreement": {"on_the_sign": "they agree", "spread_eV": 0.06, "spread_as_percent_of_the_mean_size": 8}}, "explaining_quantities": {"about": "These are for the first supercell, and the charges that came out stable, except those whose energy is only an estimate. Each functional relaxes from the last one's structure, and stops once it's predicted to gain under 8 meV more (16 in r²SCAN, after its first step), so distances may be a few hundredths of an Å off its own minimum, or still the last one's. One k-point can split bonds that should be equal, by as much as 6% for a soft centre in a narrow gap, and so a splitting of that size doesn't show a real distortion. A guest's move off its site may be false too. Orbitals are Kohn–Sham ones at the supercell's one k-point, which misses the band edges, and count from that functional's own valence-band top with no correction for the cell's charge, so they aren't transition levels. The nearest atoms needn't all be bonded.", "host_band_edges_on_r²SCAN+rVV10's_structure_with_the_mean_potentials_aligned": {"r²SCAN+rVV10": {"valence_band_top_eV": 0.0, "conduction_band_bottom_eV": 1.09}, "HSE06": {"valence_band_top_eV": -0.21, "conduction_band_bottom_eV": 1.21}}, "host_static_permittivity_in_r²SCAN_principal_values": [12.8, 101.4, 108.6], "r²SCAN+rVV10": {"moments_and_shares": "within VASP's atomic spheres", "nearest_atoms_of_the_replaced_atom_Å": {"Se": [2.67, 2.68, 2.69, 3.2, 3.22, 3.25]}, "by_charge": {"+1": {"nearest_atoms_Å": {"Se": [2.29, 2.32, 2.35, 2.36], "Sb": [3.6, 3.89]}, "guest_off_its_site_Å": 1.03, "largest_move_of_a_host_atom_Å": 0.95, "the_cell's_moment_μB": 0, "highest_filled_orbital": {"eV": -0.12, "percent_on_the_guest": 2}, "lowest_empty_orbital": {"eV": 0.79, "percent_on_the_guest": 46}}, "-1": {"is_settled": false, "nearest_atoms_Å": {"Se": [2.3, 2.31, 2.34, 2.36], "Sb": [3.57, 3.91]}, "guest_off_its_site_Å": 1.07, "largest_move_of_a_host_atom_Å": 0.82, "the_cell's_moment_μB": 0, "highest_filled_orbital": {"eV": 0.13, "percent_on_the_guest": 32}, "lowest_empty_orbital": {"eV": 0.97, "percent_on_the_guest": 46}}, "-2": {"nearest_atoms_Å": {"Se": [2.37, 2.38, 2.45, 2.47], "Sb": [3.41, 3.88]}, "guest_off_its_site_Å": 1.16, "largest_move_of_a_host_atom_Å": 0.72, "the_cell's_moment_μB": 1, "moment_on_the_guest_μB": 0.8, "highest_filled_orbital": {"eV": 0.49, "percent_on_the_guest": 38}, "lowest_empty_orbital": {"eV": 1.38, "percent_on_the_guest": 3}}, "-3": {"nearest_atoms_Å": {"Se": [2.29, 2.3, 2.33, 3.75, 3.93], "Sb": [2.51]}, "guest_off_its_site_Å": 1.82, "largest_move_of_a_host_atom_Å": 0.28, "the_cell's_moment_μB": 0, "highest_filled_orbital": {"eV": 0.59, "percent_on_the_guest": 49}, "lowest_empty_orbital": {"eV": 1.37, "percent_on_the_guest": 16}}}}, "HSE06": {"moments_and_shares": "Hirshfeld's and Voronoi's, in our DFT code", "nearest_atoms_of_the_replaced_atom_Å": {"Se": [2.64, 2.66, 2.67, 3.21, 3.25, 3.26]}, "by_charge": {"+1": {"is_settled": false, "nearest_atoms_Å": {"Se": [2.44, 2.49, 2.5, 2.55, 3.76, 3.8]}, "guest_off_its_site_Å": 0.55, "largest_move_of_a_host_atom_Å": 0.89, "the_cell's_moment_μB": 2, "moment_on_the_guest_μB": 1.55, "highest_filled_orbital": {"eV": -0.12, "percent_on_the_guest": 0}, "lowest_empty_orbital": {"eV": 1.44, "percent_on_the_guest": 42}}, "-1": {"is_settled": false, "nearest_atoms_Å": {"Se": [2.46, 2.47, 2.47, 2.55, 3.8, 3.8]}, "guest_off_its_site_Å": 0.62, "largest_move_of_a_host_atom_Å": 0.48, "the_cell's_moment_μB": 2, "moment_on_the_guest_μB": 1.55, "highest_filled_orbital": {"eV": -0.02, "percent_on_the_guest": 2}, "lowest_empty_orbital": {"eV": 1.73, "percent_on_the_guest": 38}}, "-2": {"is_settled": false, "nearest_atoms_Å": {"Se": [2.43, 2.44, 2.52, 2.57], "Sb": [3.66, 3.9]}, "guest_off_its_site_Å": 1.0, "largest_move_of_a_host_atom_Å": 0.53, "the_cell's_moment_μB": 1, "moment_on_the_guest_μB": 0.9, "highest_filled_orbital": {"eV": 0.24, "percent_on_the_guest": 14}, "lowest_empty_orbital": {"eV": 1.78, "percent_on_the_guest": 0}}}}, "DD-RSH-CAM": {"moments_and_shares": "Hirshfeld's and Voronoi's, in our DFT code", "nearest_atoms_of_the_replaced_atom_Å": {"Se": [2.66, 2.67, 2.68, 3.2, 3.25, 3.25]}, "by_charge": {"+1": {"is_settled": false, "nearest_atoms_Å": {"Se": [2.51, 2.54, 2.56, 2.62, 3.75, 3.79]}, "guest_off_its_site_Å": 0.57, "largest_move_of_a_host_atom_Å": 0.83, "the_cell's_moment_μB": 2, "moment_on_the_guest_μB": 1.84, "highest_filled_orbital": {"eV": -0.12, "percent_on_the_guest": 0}, "lowest_empty_orbital": {"eV": 1.51, "percent_on_the_guest": 2}}, "-1": {"is_settled": false, "nearest_atoms_Å": {"Se": [2.53, 2.54, 2.55, 2.6, 3.79, 3.79]}, "guest_off_its_site_Å": 0.63, "largest_move_of_a_host_atom_Å": 0.41, "the_cell's_moment_μB": 2, "moment_on_the_guest_μB": 1.84, "highest_filled_orbital": {"eV": -0.05, "percent_on_the_guest": 1}, "lowest_empty_orbital": {"eV": 1.72, "percent_on_the_guest": 0}}}}}, "structure": {"host": {"relaxed_in": "r²SCAN+rVV10", "relaxed_by": "our DFT code", "cell": {"a": 12.011, "b": 3.989, "c": 11.609}, "sites": [["Sb", "4c", 0.0304, 0.25, 0.171], ["Sb", "4c", 0.3552, 0.25, 0.9615], ["Se", "4c", 0.0531, 0.25, 0.6286], ["Se", "4c", 0.2104, 0.25, 0.3061], ["Se", "4c", 0.3721, 0.25, 0.5542]], "starting_structure": "a measured one from the Crystallography Open Database"}, "defect_in_r²SCAN+rVV10": {"supercell_vectors_Å": [[0.0, 0.0, -11.609], [0.0, -11.966, 0.0], [-12.011, 0.0, 0.0]], "the_16_nearest_atoms_from_the_guest_by_charge_Å": {"+1": [["Se", 0.5, 2.22, -0.26], ["Se", 0.48, -2.18, -0.63], ["Se", 1.29, -0.16, 1.95], ["Se", -1.76, 0.05, -1.58], ["Sb", 3.16, -0.05, -1.72], ["Sb", -1.14, -2.08, -3.08], ["Se", 1.4, 3.38, 1.72], ["Se", -1.89, 1.92, 3.03], ["Se", -1.85, -1.96, 3.11], ["Sb", -0.98, -3.97, 0.63], ["Sb", 0.58, 1.8, 3.73], ["Sb", -1.15, 1.96, -3.63], ["Sb", -1.31, 4.08, 0.44], ["Sb", 0.63, -2.02, 3.79], ["Se", -4.53, -0.05, 0.93], ["Se", 2.31, 1.96, -3.51]], "-1, not settled": [["Se", 0.5, -2.18, -0.56], ["Se", 0.56, 2.17, -0.57], ["Se", -1.85, 0.01, -1.43], ["Se", 1.29, 0.0, 1.98], ["Sb", 3.19, 0.0, -1.61], ["Sb", -1.18, -2.03, -3.13], ["Sb", -1.19, 2.1, -3.09], ["Se", -1.79, -1.96, 3.12], ["Se", -1.79, 1.98, 3.12], ["Sb", -0.77, 3.98, 0.78], ["Sb", -0.8, -4.02, 0.76], ["Sb", 0.66, -1.92, 3.9], ["Sb", 0.64, 1.9, 3.94], ["Se", -4.49, 0.02, 1.07], ["Se", 2.42, -1.99, -3.42], ["Se", 2.42, 2.0, -3.43]], "-2": [["Se", 0.53, 2.23, -0.62], ["Se", 0.47, -2.25, -0.61], ["Se", 1.24, 0.0, 2.12], ["Se", -2.05, 0.02, -1.38], ["Sb", 3.05, 0.0, -1.53], ["Sb", -1.31, -2.0, -3.06], ["Sb", -1.34, 2.05, -3.04], ["Sb", -0.82, 3.95, 0.79], ["Sb", -0.85, -4.01, 0.76], ["Se", -1.85, -1.96, 3.2], ["Se", -1.85, 1.97, 3.2], ["Sb", 0.62, -1.91, 3.96], ["Sb", 0.6, 1.88, 3.99], ["Se", 2.35, -1.98, -3.38], ["Se", 2.36, 1.99, -3.39], ["Se", 4.24, -1.98, 0.35]], "-3": [["Se", -0.38, -2.14, -0.7], ["Se", -0.35, 2.17, -0.68], ["Se", 0.49, 0.03, 2.27], ["Sb", 2.09, 0.01, -1.4], ["Se", -3.38, 0.07, -1.6], ["Se", 3.39, -1.97, 0.35], ["Se", 3.38, 2.05, 0.35], ["Se", 1.5, -1.96, -3.36], ["Se", 1.49, 2.02, -3.36], ["Sb", -2.25, -1.87, -3.03], ["Sb", -2.3, 2.05, -3.03], ["Sb", -1.59, -3.93, 0.85], ["Sb", -1.58, 3.95, 0.85], ["Sb", -0.19, -1.88, 4.11], ["Sb", -0.18, 1.91, 4.12], ["Se", -2.62, -1.92, 3.21]]}}}, "notes": {"on all the methods": ["Charges from +1 to −3 were calculated, in a supercell of 60 atoms whose images lie 11.6 Å apart. There, at one mean-value k-point, away from Γ, VASP relaxed 142 defect structures with PBEsol, and then, with r²SCAN+rVV10, the best at each charge that the defect held. A relaxation stops, often at its first step in the second functional, once it is predicted to gain under 4 meV more in the first or 8 meV in the second (16 after its first step), and that gain is counted. One that runs out of steps may have up to 50 meV left. The size correction (after Kumagai and Oba) uses a static permittivity of 13 to 109 by axis. Of the structures in PBEsol, 52 began from random distortions on the reported site, at charges of +1, 0, −1, −2 and −3. Where PBEsol left other forms near the best there, the lowest few were relaxed in r²SCAN+rVV10 too. Last, four in PBEsol began from the best structure of a nearby charge. That stage found no clearly lower state that is counted. Since the first supercell's size can decide between close structures, two more of them, at charges of +1 and −3, were relaxed in r²SCAN+rVV10 in a larger one too. No clearly lower state came of that. Each of two sites of Sb had its own search through the charges. The numbers here are for the site Sb1, on which the defect costs least in r²SCAN+rVV10, to within 0.05 eV, at a charge of +1.", "The levels on the other site are only for information, and are from r²SCAN+rVV10's energies in the first supercell, counted from HSE06's valence-band top. On Sb2 it costs 0.13 eV less in mid-gap, and has (+1/0) at 0.15 eV; (0/−1) at 0.29 eV; (−1/−3) at 1.22 eV.", "Only the nearest neighbours are listed, so longer bonds may be left out.", "An element's sites are numbered in the order in which the structure lists them.", "Every value leaves out spin–orbit coupling, which in r²SCAN+rVV10 narrows the host's gap by 0.09 eV (8%).", "The host was relaxed with its symmetry kept. On a coarser k-mesh that both codes took, VASP's gap with the supercell's PAW files differs from our DFT code's in HSE06 by −0.030 eV (−2.1%), and in DD-RSH-CAM by −0.054 eV (−4.0%). The conduction-band bottom is set by our DFT code's gap, so depths below it from VASP's cells would change by as much against VASP's own.", "DD-RSH-CAM's share of exact exchange comes from the electronic permittivity in r²SCAN, and wasn't made self-consistent. Fitted to the screening in the random-phase approximation on r²SCAN's bands, its inverse range is 1.19 Å⁻¹.", "The search can still miss a lower structure. In 91 settled defects of a random sample, twelve further random starting structures at each charge that they held lowered the least energy at some Fermi level by over 0.1 eV in 11, in r²SCAN's first supercell. The median of those falls was 0.4 eV (17% of the gap), and the largest 1.9 eV. Counting unstable charges too, 27 of 424 states fell by over 0.1 eV. This record's values include no such further random structures.", "To scale any error here, 0.1 eV is 7.1% of this crystal's gap in HSE06. The tests and other runs of ours that the methods' notes cite mostly used earlier builds of the programs."], "on r²SCAN+rVV10": ["Aligned by the mean electrostatic potential, HSE06's valence-band top lies 0.21 eV below r²SCAN+rVV10's, and its conduction-band bottom 0.12 eV above r²SCAN+rVV10's, whose gap is 1.09 eV with the supercell's settings. Unless it is said below, a deep level stays put while those edges move, so its depth changes by that edge's shift.", "With r²SCAN+rVV10, VASP also relaxed the states that are stable or nearly so in a larger supercell, of 120 atoms whose images lie 16.7 Å apart, and corrected them likewise. That changed their energies by +0.10 eV at +1, +0.01 eV at 0, −0.06 eV at −1, −0.05 eV at −2 and +0.17 eV at −3. In that cell they and the perfect crystal were last relaxed with four k-points in place of one, which by itself changed their energies by up to 0.04 eV. The results include those changes, while the structures and the relaxation that follows a capture are the first cell's. Any other charge takes the change of the nearest one that was repeated. Counting from the valence-band top, the first cell alone gave (+1/−1) at 0.38 eV; (−1/−2) at 0.91 eV; (−2/−3) at 1.10 eV. A still larger cell might move (−2/−3) by up to as much again, either way.", "The level (+1/−1) takes more than one electron at once, but there the charge 0 lies 0.03 eV higher, so near that a negative U isn't shown.", "At a charge of −1, it has 4 Se at 2.30 to 2.36 Å, where Sb had 6 Se at 2.67 to 3.23 Å (of which 2 Se are now 4.10 Å away), and lies 1.1 Å off the site, and one Se atom has moved 0.8 Å towards the defect's site. At a charge of −2, with one unpaired electron and 80% of the atoms' spin on one Ni, it has 4 Se at 2.37 to 2.47 Å, where Sb had 6 Se at 2.67 to 3.23 Å (of which 2 Se are now 4.19 Å away), and lies 1.2 Å off the site, and one Se atom has moved 0.7 Å towards the defect's site. At a charge of +1, it has 4 Se at 2.29 to 2.36 Å, where Sb had 6 Se at 2.67 to 3.23 Å (of which 2 Se are now 4.06 to 4.11 Å away), and lies 1.0 Å off the site, and 2 Se atoms have moved 0.8 to 1.0 Å towards the defect's site, and two Se have formed a bond of 2.47 Å. At a charge of −3, it has 3 Se at 2.29 to 2.33 Å and 1 Sb at 2.51 Å, where Sb had 6 Se at 2.67 to 3.23 Å (of which 3 Se are now 3.75 to 4.60 Å away), and lies 1.8 Å off the site.", "At a charge of −2 the defect can capture a hole from the valence-band top, which frees 0.92 eV. The atoms then move, by 3.5 amu^½ Å in mass-weighted distance, and give 0.28 eV to phonons, so the emission peaks at 0.65 eV. Of that relaxation, 0.06 eV is the correction for the cell's size, mostly for the ions' polarisation beyond it. The motion and its forces are only those within the cell. By the forces that set off that motion, the phonons' mean energy is 18 meV, and so the Huang–Rhys factor is 15. That makes the band 0.17 eV wide at half its height in the cold, and 0.29 eV at 300 K. The two states' parabolas cross 0.38 eV up, which is the classical barrier to capture without light. Any error in HSE06's gap passes into these energies. Stiff modes rule the phonons' mean energy, so the Huang–Rhys factor is a lower bound. This isn't the light of a transition within Ni's own d or f shells, which wasn't calculated. In our tests of an earlier version of this method in GaN, emission peaks were 0.15 to 0.9 eV too low, or 4 to 26% of its gap.", "Where Ni has a partly filled d or f shell, its levels are less sure, since r²SCAN misplaces such a shell. The spin isn't settled, since in the first supercell, with two unpaired electrons the charge of −1 lies only about 0.14 eV higher than with none. That near the conduction-band bottom, and at so high a charge, (−2/−3) may not lie in the gap at all, given the error of the correction for the cell's size.", "With the Fermi level less than 0.14 eV below the conduction-band bottom its energy is below zero, so it would form until it had pushed the Fermi level back.", "The level (−2/−3) lies inside r²SCAN's own conduction band, and would leave the gap if it moved with that edge to HSE06's.", "The chemical potentials rest on energies at 0 K in r²SCAN+rVV10, by our DFT code, of the elements, the host and any competing phases, each relaxed within its symmetry and searched for lower magnetic states in small cells. Those phases were picked from lists of known and predicted crystals by earlier calculations and learned potentials' estimates, so one may have been missed. Unmeasured cells that seem to be only the host with a little of the guest weren't counted."], "on HSE06": ["Our DFT code then relaxed the perfect cell and ten of the defect's structures in HSE06, on the same lattice but without dispersion forces. The perfect cell's atoms moved by up to 0.03 Å, which gained 0.14 eV, and the defect's structures were given the same moves beforehand. The valence-band top and the gap of 1.44 eV are HSE06's by our DFT code for the crystal's own cell, whose atoms were relaxed likewise, but on a k-mesh and with its symmetry kept. That widened the gap by 0.03 eV.", "At each structure's end our DFT code searched for a lower electronic state, with the net spin free. The atoms were held in that search, so it can miss a state that is lower only once they have moved. At a charge of −3 the state that counts is that search's, with opposed moments and no net spin, and lies 0.19 eV below the state with no net spin from which the search began, which is part of its gain on relaxing.", "At a charge of −1 the defect was also relaxed from the structure and spin that it has in DD-RSH-CAM, which gave the state that counts, whose gain on relaxing is from there.", "With r²SCAN+rVV10, VASP also relaxed the states that are stable or nearly so in a larger supercell, of 120 atoms whose images lie 16.7 Å apart, and corrected them likewise. That changed their energies by +0.10 eV at +1, +0.01 eV at 0, −0.06 eV at −1, −0.05 eV at −2 and +0.17 eV at −3. In that cell they and the perfect crystal were last relaxed with four k-points in place of one, which by itself changed their energies by up to 0.04 eV. HSE06 wasn't run in that cell, and its energies at those charges are given the same changes. A still larger cell might move a level by up to as much again, either way. Any other charge takes the change of the nearest one that was repeated.", "As the Fermi level rises through the gap, the defect's charge seems to go from +1 to −1, then −2. (+1/−1) isn't settled: at a charge of 0, a further hole may well be held like the one before it, but this method can't show by how much. Whatever that state's energy, the charges +1 and −1 cross 0.22 eV above the valence-band top and 1.22 eV below the conduction-band bottom, so the acceptor level is at least that deep.", "Counting from the valence-band top, the study from r²SCAN+rVV10's energies, in HSE06's gap of 1.41 eV on r²SCAN's structure, has (+1/−1) at 0.30 eV; (−1/−2) at 0.92 eV; (−2/−3) at 1.32 eV.", "At a charge of −1, with two unpaired electrons and 78% of the atoms' spin on one Ni, it has 4 Se at 2.46 to 2.55 Å, where Sb had 3 Se at 2.64 to 2.67 Å, and lies 0.6 Å off the site. At a charge of −2, with one unpaired electron and 87% of the atoms' spin on one Ni, it has 4 Se at 2.43 to 2.57 Å, where Sb had 3 Se at 2.64 to 2.67 Å, and lies 1.0 Å off the site. At a charge of +1, with two unpaired electrons and 78% of the atoms' spin on one Ni, it has 4 Se at 2.44 to 2.55 Å, where Sb had 3 Se at 2.64 to 2.67 Å, and lies 0.5 Å off the site, and one Se atom has moved 0.9 Å towards the defect's site, and two Se have formed a bond of 2.39 Å.", "At a charge of −3 it can rearrange, but the best such structure that was found misses being stable by 0.30 eV where it comes nearest: it has 3 Se at 2.36 to 2.42 Å and 1 Sb at 2.58 Å, where Sb had 3 Se at 2.64 to 2.67 Å, and lies 1.7 Å off the site.", "The defect's own relaxation in HSE06 gained 0.28 eV at +1, 0.10 eV at 0, 0.05 eV at −1, 0.11 eV at −2 and 0.28 eV at −3.", "The atoms then move, by 4.3 amu^½ Å in mass-weighted distance, and give 0.34 eV to phonons, so the emission peaks at 0.71 eV. Of that relaxation, 0.12 eV is the correction for the cell's size, mostly for the ions' polarisation beyond it. The motion and its forces are only those within the cell. By the forces that set off that motion, the phonons' mean energy is 17 meV, and so the Huang–Rhys factor is 21. That makes the band 0.18 eV wide at half its height in the cold, and 0.32 eV at 300 K. The two states' parabolas cross 0.37 eV up, which is the classical barrier to capture without light. Any error in HSE06's gap passes into these energies. Stiff modes rule the phonons' mean energy, so the Huang–Rhys factor is a lower bound. This isn't the light of a transition within Ni's own d or f shells, which wasn't calculated. This hybrid's light, as it's calculated here, wasn't checked against measurement. This capture's relaxation rests on one k-point in the first supercell, and has no usable check on more. ", "Where Ni has a partly filled d or f shell, its levels are less sure, since its starting structures and spins come from semilocal functionals, and a hybrid too can misplace such a shell.", "These further numbers aren't settled. By HSE06's own states, at +1, 0, −1, −2 and −3, (0/−1) lies 0.26 eV inside the valence band. The energy of so spread a hole depends on the cell. At its one k-point, the perfect crystal's highest filled level lies 0.12 eV below the valence-band top, and the hole gains up to 0.08 eV by exchange with itself."], "on DD-RSH-CAM": ["Our DFT code then relaxed the perfect cell and eleven of the defect's structures in DD-RSH-CAM, on the same lattice but without dispersion forces. The perfect cell's atoms moved by up to 0.03 Å, which gained 0.07 eV, and the defect's structures were given the same moves beforehand. The valence-band top and the gap of 1.37 eV are DD-RSH-CAM's by our DFT code for the crystal's own cell, whose atoms were relaxed likewise, but on a k-mesh and with its symmetry kept. That widened the gap by 0.02 eV. DD-RSH-CAM's share of exact exchange falls from 100% at short range to 7% at long range, which is the inverse of the crystal's electronic permittivity, and is half way between at 0.4 Å.", "At each structure's end our DFT code searched for a lower electronic state, with the net spin free. The atoms were held in that search, so it can miss a state that is lower only once they have moved. At a charge of +1 the state that counts is that search's, with two unpaired electrons, and lies 1.65 eV below the state with no net spin from which the search began, which is part of its gain on relaxing. At a charge of 0 the state that counts is that search's, with one unpaired electron, and lies 0.96 eV below the state with one unpaired electron from which the search began, which is part of its gain on relaxing. At a charge of −1 the state that counts is that search's, with two unpaired electrons, and lies 1.78 eV below the state with no net spin from which the search began, which is part of its gain on relaxing. At a charge of −3 the state that counts is that search's, with two unpaired electrons, and lies 1.67 eV below the state with no net spin from which the search began, which is part of its gain on relaxing.", "At a charge of −1 the defect was also relaxed from the structure and spin that it has in HSE06, which gave no clearly lower state that it holds tightly. At a charge of −3 the defect was also relaxed from the structure and spin that it has in HSE06, which gave no clearly lower state that it holds tightly.", "With r²SCAN+rVV10, VASP also relaxed the states that are stable or nearly so in a larger supercell, of 120 atoms whose images lie 16.7 Å apart, and corrected them likewise. That changed their energies by +0.10 eV at +1, +0.01 eV at 0, −0.06 eV at −1, −0.05 eV at −2 and +0.17 eV at −3. In that cell they and the perfect crystal were last relaxed with four k-points in place of one, which by itself changed their energies by up to 0.04 eV. DD-RSH-CAM wasn't run in that cell, and its energies at those charges are given the same changes. A still larger cell might move a level by up to as much again, either way. Any other charge takes the change of the nearest one that was repeated.", "As the Fermi level rises through the gap, the defect's charge seems to go from +1 to −1. (+1/−1) isn't settled: at a charge of 0, a further hole may well be held like the one before it, but this method can't show by how much. Whatever that state's energy, the charges +1 and −1 cross 0.16 eV above the valence-band top and 1.21 eV below the conduction-band bottom, so the acceptor level is at least that deep. The charge of +1 may not be stable at all, since the state at a charge of 0 may lie lower.", "Counting from the valence-band top, the study from r²SCAN+rVV10's energies, in HSE06's gap of 1.4 eV, has (+1/−1) at 0.30 eV; (−1/−2) at 0.92 eV; (−2/−3) at 1.32 eV. That puts (+1/−1) 1.11 eV, (−1/−2) 0.49 eV and (−2/−3) 0.09 eV below HSE06's conduction-band bottom.", "At a charge of −1, with two unpaired electrons and 92% of the atoms' spin on one Ni, it has 4 Se at 2.53 to 2.60 Å, where Sb had 5 Se at 2.65 to 3.23 Å (of which 2 Se are now 3.79 Å away), and lies 0.6 Å off the site. At a charge of +1, with two unpaired electrons and 92% of the atoms' spin on one Ni, it has 4 Se at 2.51 to 2.62 Å, where Sb had 5 Se at 2.65 to 3.23 Å (of which 2 Se are now 3.75 to 3.79 Å away), and lies 0.6 Å off the site, and one Se atom has moved 0.8 Å towards the defect's site, and two Se have formed a bond of 2.39 Å.", "The defect's own relaxation in DD-RSH-CAM gained 1.85 eV at +1, 1.62 eV at 0, 2.01 eV at −1, 0.57 eV at −2 and 2.11 eV at −3.", "Where Ni has a partly filled d or f shell, its levels are less sure, since its starting structures and spins come from semilocal functionals, and a hybrid too can misplace such a shell.", "These further numbers aren't settled. By DD-RSH-CAM's own states, at +1, 0, −1, −2 and −3, (0/−1) lies 0.00 eV inside the valence band. The energy of so spread a hole depends on the cell. At its one k-point, the perfect crystal's highest filled level lies 0.12 eV below the valence-band top, and the hole gains up to 0.11 eV by exchange with itself."]}, "run_times": ["HSE06 single point, with a search for lower states, in our DFT code, 2 runs (60 atoms): 491 to 1,465 s each on 8 vCPUs (Intel Xeon).", "HSE06 relaxation, with a search for lower states, in our DFT code, 11 runs (60 atoms): 493 to 6,398 s each on 8 vCPUs (AMD EPYC, Intel Xeon).", "HSE06 band edges of the host in our DFT code, 2 runs (20 atoms): 41 to 64 s each on 16 vCPUs (AMD EPYC, Intel Xeon).", "HSE06 relaxation of the host's own cell in our DFT code (20 atoms): 90 s on 8 vCPUs (AMD EPYC).", "DD-RSH-CAM single point, with a search for lower states, in our DFT code (60 atoms): 923 s on 8 vCPUs (Intel Xeon).", "DD-RSH-CAM relaxation, with a search for lower states, in our DFT code, 13 runs (60 atoms): 442 to 32,458 s each on 8 vCPUs (AMD EPYC, Intel Xeon).", "DD-RSH-CAM band edges of the host in our DFT code, 2 runs (20 atoms): 62 to 90 s each on 16 vCPUs (AMD EPYC, Intel Xeon).", "DD-RSH-CAM relaxation of the host's own cell in our DFT code (20 atoms): 147 s on 8 vCPUs (AMD EPYC).", "HSE06 single point of a reference in our DFT code, 2 runs (1 to 2 atoms): 64 to 94 s each on 8 vCPUs (AMD EPYC, Intel Xeon).", "r²SCAN+rVV10 single point, with a search for lower states, in our DFT code, 5 runs (60 atoms): 110 to 139 s each on 8 vCPUs (AMD EPYC, Intel Xeon).", "r²SCAN+rVV10 single point of a reference in our DFT code, 2 runs (1 to 2 atoms): 5 to 8 s each on 8 vCPUs (AMD EPYC, Intel Xeon).", "G₀W₀ of the host in our DFT code (20 atoms): 83 s on 16 vCPUs (Intel Xeon).", "G₀W₀ of a doped supercell in our DFT code, 3 runs (60 atoms): 107 to 117 s each on 16 vCPUs (AMD EPYC)."]}